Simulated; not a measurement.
{"formula": "Tl3Bi3US8", "space_group": "R-3m", "property": "Bader charges", "method": {"name": "r²SCAN+rVV10, with Bader's analysis of the density", "program": "our DFT code", "known_error": "In our tests on over 100 crystals, our DFT code's and VASP's mean charges of an element differed by 0.01 e in the median, and by about 0.3 e at most, in perchlorates, where our DFT code's match a calculation with all the electrons."}, "notes": ["A Bader charge is not an oxidation state: in a salt it's usually smaller, and in an alloy it also counts how the atoms share the space.", "Our own script averages the atoms' charges, and gives any maximum of the density on a bond between two like atoms of a non-metal or metalloid to those atoms.", "The values leave out spin–orbit coupling.", "The remaining notes are on the crystal's structure and ground state.", "A partly filled 5f shell has several states in r²SCAN, and a calculation can end in one that is up to 0.1 eV per atom above the lowest, with another gap and another ranking of the magnetic orders.", "The ground state's moments on uranium are the spins alone, without the orbital moments that spin–orbit coupling brings. The real moments on uranium, and their order, may be quite different, or they may vanish.", "r²SCAN puts the filled 5f levels of uranium too high and the empty ones too low, so the real gap may be much wider than r²SCAN's.", "The ground state's band edges weren't searched for again with spin–orbit coupling, so its gap with that may be too wide. The ground state's two gaps alone don't show whether spin–orbit coupling has inverted the bands.", "With spin–orbit coupling a gap in r²SCAN+rVV10 is usually too narrow, unless the bands are inverted, so it needn't be nearer the real one than the gap without.", "r²SCAN+rVV10 can choose the wrong magnetic order, or give one to a crystal that really has none."], "caution": "The crystal's structure or ground state is in some doubt; see the notes after the results.", "values": {"mean_charges_e": {"Tl": 0.63, "Bi": 1.36, "U": 2.1, "S": -1.01}, "mean_basin_volumes_Å3": {"Tl": 30.6, "Bi": 22.1, "U": 19.7, "S": 29.6}}, "structure": {"cell": {"a": 8.134, "c": 22.221}, "sites": [["Tl", "9d", 0.5, 0, 0.5], ["Bi", "9e", 0.5, 0, 0], ["U", "3a", 0, 0, 0], ["S", "6c", 0, 0, 0.2625], ["S", "18h", 0.1611, 0.8389, 0.0681]], "relaxed_in": "r²SCAN+rVV10", "starting_structure": "a calculated one from the Alexandria database"}, "ground_state": {"method": "r²SCAN+rVV10", "program": "our DFT code", "energy_above_hull_meV_per_atom": 19, "magnetic_order": "antiferromagnetic", "kind_of_order_is_decided_in_this_method": false}, "notes_on_the_results": {"notes": ["The basins leave out 2% of the cell, where the density is under 0.001 electrons per bohr³.", "The remaining notes are on the crystal's structure and ground state.", "The magnetic order is undecided, since the lowest states are too close to rank with confidence.", "The gap depends on the order: in r²SCAN+rVV10 and on the same k-points, another state, with a net moment of 2.0 μB per formula unit, has a gap that is 0.12 eV narrower.", "In its magnetic order, a distortion strains the crystal by up to 0.3%, which is averaged out in the structure that is given."]}, "run_times": {"this_property": ["Our DFT code, r²SCAN+rVV10 single point with Bader charges (30 atoms, 64 k-points, spin-polarised): 4.3 min on 16 vCPUs (Intel Xeon)."]}}